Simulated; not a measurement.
{"material": "amorphous SiO₂/largely crystalline HfO₂ with an oxide layer of 75% Sc and 25% Ga", "family": "dipole layers between amorphous silica and largely crystalline hafnia", "design": {"dopant": "Ga", "codopant": "Sc", "share": 75}, "added_cations_1e14_per_cm2": {"Ga": 1.81, "Sc": 5.44}, "method": "Learned potentials made this structure. NEP89 quenched the two films, and PET-MAD relaxed them, and then, with every mass set to 25 u, melted the middle of the stack at 5000 K, held it at 3200 K for 4.5 ps, cooled it to 1400 K in 9 ps and then to 100 K, and relaxed it. r²SCAN at 500 eV (PAW, Γ point, dipole correction) then relaxed it for up to 12 steps, towards 0.12 eV/Å. Atoms tagged 0 stayed where the potentials put them, and those tagged 2 moved as one body. The undoped stacks' and crystalline oxides' values were calculated beforehand in the DFT code, with the same PAW files. A threshold shift is the vacuum step of a blank, which is the same stack with a layer of HfO₂, less this stack's.", "check_against_measurements": "This method missed its check: for six elements, differences between mean shifts were 0.32 V off, where 0.25 was allowed and predicting no change gives 0.44. That supports a large change's direction, and not its size. The other quantities are unchecked. No measured shift was compared for Ga. Measured with Sc alone, in other stacks: −0.05 V for a whole film of its oxide, with fixed charge taken out (Adachi et al., ECS Transactions 11(4), 157, 2007).", "limits": "There is no silicon channel, gate metal or fixed charge, and the layer was put at the interface by hand. The potentials have no explicit long-range electrostatics. PET-MAD's energies favour large dipoles more than r²SCAN's do, so it probably exaggerates differences between layers. The slab's free faces can set its gap. The melt's height is fixed by an assumed volume for each oxide, which the added thickness mostly repeats.", "note": "This is one small glass. Its step scatters from glass to glass by 0.6 to 1.2 V, depending on the layer, so only the mean of many is a prediction. A state's shares are as the DFT code divides it among the atoms, and another division would give other shares.", "zero_of_the_shifts": "The blank only adds HfO₂ to HfO₂, which should shift nothing, yet its vacuum step lies 0.26 ± 0.05 V from that of the stack with no layer, for an unknown cause. So the zero of these shifts is unsure by about that much, and those from the blank were mostly more negative than the measured ones. This layer's mean shift is negative from the blank and positive from the stack with no layer, so the calculation doesn't show which way it moves a threshold.", "threshold_shift_of_all_cells_V": {"mean": -0.206, "standard_error": 0.065, "cells": 125, "mean_from_the_stack_with_no_layer": 0.062}, "r2SCAN": {"vacuum_step_hafnia_less_silica_eV": -1.268, "slab_gap_eV": 4.51, "highest_filled_state_shares": {"O": 0.95, "Si": 0.01, "Hf": 0.03, "Sc": 0.01, "Ga": 0.0}, "lowest_empty_state_shares": {"O": 0.39, "Si": 0.0, "Hf": 0.49, "Sc": 0.12, "Ga": 0.0}, "threshold_shift_V": -0.101, "largest_force_left_eV_per_angstrom": 0.087, "dopants": {"Ga": {"effective_coordination_number": 3.72, "oxygen_bond_angstrom": 1.847, "share_of_its_oxygens_on_Si": 0.5, "share_of_its_oxygens_on_Hf": 0.5}, "Sc": {"effective_coordination_number": 4.99, "oxygen_bond_angstrom": 2.077, "share_of_its_oxygens_on_Si": 0.2, "share_of_its_oxygens_on_Hf": 0.76}}, "Si_O_Si_bridges": 44, "oxygens_on_one_Si": 8, "O_O_bonds": 0}, "structure_from_the_learned_potentials": {"cell_angstrom": [10.5, 10.5, 29.0], "elements": "O O Si O O O O Si Si O O Si O O O Si O O Si Si Si O O Si O O O Si O O Si Si O O O O O Si Si O O O Si Si O O Si O O Si O O O O O O O O O Si O Si Si O O O O Si Si O O Si Hf O O O Hf Hf O O O Hf O Hf O Hf Hf O O Hf Hf O O O O Hf O O O O Hf Hf O Hf Hf O O O O O O O O O Hf Hf Hf Hf O O O O O Hf O O Hf O O O O Hf O O O Hf Hf O O O Hf O O O O O Sc Sc O O O O Ga O O Sc O O O Sc O Sc Ga Sc", "tags": "10001011101011000110110111110011001110110101000100010101111001010000100011221212111121222222212221121212211211221112122212211111111212221122122111111111111111111111", "positions_angstrom": [[1.716, 3.658, 10.611], [0.514, 7.755, 8.182], [7.578, 5.099, 6.22], [5.448, 2.96, 7.574], [1.236, 2.409, 12.797], [6.96, 9.418, 6.003], [8.247, 7.258, 11.771], [8.373, 2.338, 11.409], [2.9, 0.384, 9.733], [1.35, 4.02, 5.636], [4.177, 1.398, 14.803], [0.034, 3.964, 6.62], [1.616, 1.051, 10.493], [5.029, 10.218, 13.138], [3.249, 5.728, 5.866], [6.077, 6.374, 8.474], [7.47, 6.648, 5.646], [0.188, 5.485, 11.928], [0.951, 2.357, 11.226], [3.808, 7.034, 6.63], [5.612, 3.526, 11.368], [7.234, 3.488, 11.152], [5.039, 7.69, 5.801], [8.176, 0.885, 14.036], [2.735, 5.394, 12.398], [9.869, 2.593, 10.851], [7.7, 1.042, 10.7], [4.065, 5.199, 13.318], [6.71, 7.757, 7.907], [0.316, 5.029, 7.812], [7.945, 0.156, 9.394], [5.274, 1.234, 13.589], [4.504, 6.445, 8.004], [2.979, 3.756, 7.707], [8.556, 2.049, 12.974], [3.991, 10.226, 10.715], [5.444, 5.273, 19.434], [4.164, 3.02, 8.531], [1.648, 5.144, 11.239], [8.241, 9.931, 13.338], [4.05, 3.232, 5.383], [1.802, 6.058, 9.868], [5.555, 2.891, 5.968], [9.864, 6.814, 11.441], [9.461, 0.794, 8.814], [3.743, 1.508, 8.94], [9.966, 0.881, 7.284], [7.878, 9.089, 9.907], [0.534, 10.145, 6.972], [2.902, 4.169, 6.116], [2.411, 9.718, 8.711], [6.478, 6.54, 10.02], [6.595, 4.036, 5.456], [5.258, 4.8, 12.292], [0.008, 2.388, 7.008], [5.159, 3.178, 17.537], [5.812, 8.469, 11.503], [3.202, 8.469, 12.465], [9.775, 6.53, 9.841], [0.559, 6.25, 8.822], [9.084, 4.483, 6.054], [7.088, 7.891, 10.731], [1.488, 8.949, 7.626], [4.767, 3.645, 9.959], [8.576, 0.774, 6.474], [6.12, 1.372, 5.793], [6.996, 5.216, 7.755], [7.029, 0.372, 6.729], [4.464, 9.277, 11.936], [2.605, 8.134, 6.74], [6.599, 0.377, 8.353], [6.583, 7.89, 6.282], [1.684, 1.865, 18.111], [2.958, 9.134, 20.03], [6.475, 5.514, 23.609], [1.556, 0.266, 21.803], [4.136, 3.724, 19.42], [2.667, 9.013, 22.085], [7.98, 3.709, 17.982], [9.332, 3.764, 21.604], [5.574, 0.355, 17.811], [4.731, 7.162, 16.018], [8.154, 8.85, 19.799], [9.346, 3.823, 19.504], [4.032, 2.016, 23.573], [1.674, 9.034, 18.493], [0.08, 0.262, 23.19], [4.086, 0.266, 21.609], [9.281, 2.015, 23.564], [2.67, 2.015, 22.094], [7.917, 5.513, 22.081], [9.28, 5.518, 23.56], [6.476, 9.009, 23.609], [2.895, 1.886, 19.896], [1.224, 2.014, 23.617], [5.331, 0.26, 23.194], [4.083, 3.763, 21.61], [0.062, 2.214, 19.177], [3.056, 7.497, 18.068], [6.802, 3.761, 21.802], [4.415, 7.125, 19.534], [5.33, 7.261, 23.187], [0.612, 5.531, 16.233], [5.33, 3.762, 23.195], [7.918, 2.013, 22.087], [0.235, 8.647, 15.291], [2.964, 5.562, 19.902], [1.553, 3.764, 21.803], [8.198, 5.607, 19.927], [5.451, 2.049, 19.775], [9.33, 7.262, 21.598], [6.803, 0.262, 21.799], [0.516, 7.478, 17.906], [3.028, 0.157, 17.851], [6.868, 1.988, 18.329], [0.078, 3.763, 23.192], [6.804, 9.1, 18.106], [2.667, 5.515, 22.087], [1.222, 5.516, 23.611], [9.334, 0.267, 21.602], [8.424, 7.2, 17.66], [4.081, 7.261, 21.603], [6.475, 2.01, 23.613], [4.328, 0.284, 19.53], [8.125, 2.03, 19.975], [0.456, 0.05, 17.792], [9.553, 7.266, 19.468], [8.043, 0.296, 18.023], [3.528, 5.571, 16.665], [0.153, 5.32, 19.154], [0.211, 8.999, 19.858], [0.078, 7.263, 23.184], [5.456, 9.06, 19.636], [1.549, 7.264, 21.792], [4.033, 9.011, 23.559], [7.917, 9.012, 22.079], [9.858, 7.028, 16.115], [5.768, 7.248, 17.989], [6.801, 7.263, 21.792], [1.224, 9.01, 23.609], [1.82, 5.689, 17.826], [9.282, 9.014, 23.555], [4.031, 5.516, 23.564], [9.087, 0.974, 15.331], [0.004, 8.011, 12.387], [5.884, 8.927, 16.179], [4.383, 10.28, 16.113], [6.933, 5.548, 18.009], [3.807, 3.953, 14.411], [8.628, 7.006, 14.609], [1.71, 0.149, 14.281], [2.474, 3.72, 18.133], [8.956, 8.317, 13.45], [4.454, 6.504, 14.158], [3.317, 8.665, 15.554], [1.968, 8.752, 13.957], [6.64, 1.29, 14.452], [5.17, 2.226, 12.304], [6.087, 5.455, 16.151], [9.485, 0.224, 19.459], [1.378, 2.015, 16.141], [2.293, 2.153, 14.379], [4.686, 4.225, 16.084], [0.284, 0.219, 15.732]]}, "structure_after_r2SCAN": {"cell_angstrom": [10.5, 10.5, 29.0], "elements": "O O Si O O O O Si Si O O Si O O O Si O O Si Si Si O O Si O O O Si O O Si Si O O O O O Si Si O O O Si Si O O Si O O Si O O O O O O O O O Si O Si Si O O O O Si Si O O Si Hf O O O Hf Hf O O O Hf O Hf O Hf Hf O O Hf Hf O O O O Hf O O O O Hf Hf O Hf Hf O O O O O O O O O Hf Hf Hf Hf O O O O O Hf O O Hf O O O O Hf O O O Hf Hf O O O Hf O O O O O Sc Sc O O O O Ga O O Sc O O O Sc O Sc Ga Sc", "tags": "10001011101011000110110111110011001110110101000100010101111001010000100011221212111121222222212221121212211211221112122212211111111212221122122111111111111111111111", "positions_angstrom": [[1.683, 3.667, 10.522], [0.514, 7.755, 8.182], [7.578, 5.099, 6.22], [5.448, 2.96, 7.574], [1.156, 2.444, 12.704], [6.96, 9.418, 6.003], [8.232, 7.271, 11.734], [8.347, 2.38, 11.338], [2.88, 0.395, 9.719], [1.35, 4.02, 5.636], [4.111, 1.429, 14.722], [0.034, 3.964, 6.62], [1.569, 1.061, 10.431], [4.937, 10.195, 13.137], [3.249, 5.728, 5.866], [6.077, 6.374, 8.474], [7.47, 6.648, 5.646], [0.178, 5.481, 11.893], [0.9, 2.378, 11.134], [3.808, 7.034, 6.63], [5.591, 3.519, 11.323], [7.2, 3.507, 11.052], [5.039, 7.69, 5.801], [8.13, 0.946, 13.929], [2.729, 5.381, 12.308], [9.828, 2.636, 10.749], [7.691, 1.051, 10.683], [4.036, 5.189, 13.239], [6.71, 7.757, 7.907], [0.316, 5.029, 7.812], [7.944, 0.159, 9.387], [5.214, 1.227, 13.524], [4.504, 6.445, 8.004], [2.979, 3.756, 7.707], [8.52, 2.143, 12.912], [3.946, 10.252, 10.727], [5.206, 5.279, 19.305], [4.164, 3.02, 8.531], [1.629, 5.137, 11.183], [8.244, 10.02, 13.175], [4.05, 3.232, 5.383], [1.804, 6.084, 9.849], [5.555, 2.891, 5.968], [9.842, 6.808, 11.418], [9.461, 0.794, 8.814], [3.743, 1.508, 8.94], [9.966, 0.881, 7.284], [7.87, 9.092, 9.898], [0.534, 10.145, 6.972], [2.902, 4.169, 6.116], [2.411, 9.718, 8.711], [6.461, 6.544, 10.019], [6.595, 4.036, 5.456], [5.261, 4.78, 12.266], [0.008, 2.388, 7.008], [4.905, 3.157, 17.438], [5.784, 8.492, 11.473], [3.152, 8.421, 12.391], [9.762, 6.516, 9.823], [0.559, 6.25, 8.822], [9.084, 4.483, 6.054], [7.062, 7.903, 10.713], [1.488, 8.949, 7.626], [4.733, 3.677, 9.936], [8.576, 0.774, 6.474], [6.12, 1.372, 5.793], [6.996, 5.216, 7.755], [7.029, 0.372, 6.729], [4.412, 9.26, 11.911], [2.605, 8.134, 6.74], [6.599, 0.377, 8.353], [6.583, 7.89, 6.282], [1.47, 1.882, 18.0], [2.72, 9.15, 19.906], [6.23, 5.521, 23.478], [1.311, 0.273, 21.672], [3.905, 3.738, 19.301], [2.422, 9.02, 21.954], [7.736, 3.716, 17.871], [9.088, 3.772, 21.474], [5.351, 0.364, 17.689], [4.576, 7.166, 15.912], [7.917, 8.855, 19.675], [9.114, 3.83, 19.379], [3.788, 2.023, 23.443], [1.442, 9.048, 18.382], [-0.164, 0.27, 23.06], [3.841, 0.274, 21.478], [9.036, 2.023, 23.434], [2.425, 2.023, 21.963], [7.672, 5.521, 21.951], [9.035, 5.526, 23.43], [6.232, 9.016, 23.479], [2.658, 1.886, 19.76], [0.979, 2.021, 23.486], [5.087, 0.268, 23.063], [3.838, 3.77, 21.479], [-0.17, 2.24, 19.034], [2.826, 7.513, 17.956], [6.557, 3.769, 21.672], [4.181, 7.137, 19.41], [5.085, 7.268, 23.057], [0.414, 5.564, 16.1], [5.086, 3.769, 23.064], [7.674, 2.02, 21.956], [0.118, 8.662, 15.19], [2.73, 5.576, 19.778], [1.308, 3.771, 21.673], [7.965, 5.624, 19.801], [5.218, 2.051, 19.673], [9.086, 7.27, 21.467], [6.558, 0.27, 21.669], [0.295, 7.488, 17.803], [2.808, 0.15, 17.713], [6.632, 1.999, 18.217], [-0.167, 3.771, 23.062], [6.584, 9.119, 17.996], [2.422, 5.523, 21.957], [0.978, 5.524, 23.48], [9.09, 0.275, 21.472], [8.213, 7.22, 17.539], [3.836, 7.268, 21.473], [6.231, 2.017, 23.483], [4.1, 0.293, 19.401], [7.892, 2.037, 19.851], [0.24, 0.08, 17.685], [9.326, 7.278, 19.352], [7.823, 0.313, 17.904], [3.347, 5.581, 16.559], [-0.087, 5.324, 19.016], [-0.022, 9.016, 19.743], [-0.167, 7.27, 23.054], [5.22, 9.075, 19.517], [1.305, 7.271, 21.662], [3.788, 9.019, 23.429], [7.672, 9.02, 21.949], [9.671, 7.064, 16.014], [5.556, 7.263, 17.889], [6.556, 7.27, 21.661], [0.98, 9.018, 23.479], [1.612, 5.704, 17.699], [9.037, 9.022, 23.424], [3.786, 5.524, 23.434], [9.013, 1.008, 15.242], [-0.019, 8.009, 12.36], [5.686, 8.936, 16.072], [4.163, 10.268, 15.996], [6.74, 5.579, 17.923], [3.712, 3.958, 14.314], [8.452, 7.096, 14.504], [1.659, 0.152, 14.174], [2.23, 3.746, 18.029], [8.889, 8.384, 13.36], [4.402, 6.508, 14.052], [3.142, 8.621, 15.432], [1.836, 8.741, 13.819], [6.59, 1.295, 14.35], [5.137, 2.2, 12.222], [5.922, 5.442, 16.071], [9.26, 0.254, 19.326], [1.273, 2.009, 16.016], [2.216, 2.16, 14.278], [4.517, 4.233, 16.0], [0.202, 0.223, 15.611]]}, "run_times": ["melt and quench of 2 cells with the learned potential PET-MAD, 64 runs (164 atoms): 4,152 to 5,146 s each on 4 vCPUs (AMD EPYC).", "r²SCAN relaxation, 127 runs (164 atoms): 97 to 1,127 s each on 16 vCPUs (AMD EPYC, Intel Xeon).", "HSE06 single point, 4 runs (164 atoms): 407 to 981 s each on 16 vCPUs (AMD EPYC, Intel Xeon)."]}